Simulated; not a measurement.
{"formula": "VFeZn2", "space_group": "I4/mmm", "property": "Bader charges", "method": {"name": "r²SCAN, with Bader's analysis of the density", "program": "our DFT code", "known_error": "In our tests on over 100 crystals, our DFT code's and VASP's mean charges of an element differed by 0.01 e in the median, and by about 0.3 e at most, in perchlorates, where our DFT code's match a calculation with all the electrons."}, "notes": ["Sites are numbered by element in the order of the structure's list, and are given only where an element's atoms differ by 0.05 e or more.", "A Bader charge is not an oxidation state: in a salt it's usually smaller, and in an alloy it also counts how the atoms share the space.", "Our own script averages the atoms' charges, and gives any maximum of the density on a bond between two like atoms of a non-metal or metalloid to those atoms.", "Electrons between the atoms, as in an electride, count as an atom's unless the density has a maximum there.", "The remaining notes are on the crystal's structure and ground state.", "r²SCAN puts the magnetic metals Cr, Fe and Co too low in energy beside many of their compounds, so one that has been made can seem unstable, most of all where that element is among its competing phases.", "r²SCAN can give a metal moments that are too large, or that the real one lacks, and can choose the wrong order."], "caution": "The crystal's structure or ground state is in some doubt; see the notes after the results.", "values": {"mean_charges_e": {"V": 0.79, "Fe": -0.32, "Zn": -0.23}, "charges_of_unlike_sites_e": {"Zn1": -0.35, "Zn2": -0.11}, "mean_basin_volumes_Å3": {"V": 11.4, "Fe": 13.4, "Zn": 14.0}}, "structure": {"cell": {"a": 4.209, "c": 11.899}, "sites": [["V", "4e", 0, 0, 0.138], ["Fe", "4d", 0, 0.5, 0.25], ["Zn", "4c", 0, 0.5, 0], ["Zn", "4e", 0, 0, 0.3704]], "relaxed_in": "r²SCAN", "starting_structure": "a calculated one from the Alexandria database"}, "ground_state": {"method": "r²SCAN", "program": "our DFT code", "energy_above_hull_meV_per_atom": 47, "magnetic_order": "ferrimagnetic"}, "notes_on_the_results": {"notes": ["The remaining notes are on the crystal's structure and ground state.", "The crystal's relaxation moved far from the starting structure."]}, "run_times": {"this_property": ["Our DFT code, r²SCAN single point with Bader charges (8 atoms, 864 k-points, spin-polarised): 80 s on 4 vCPUs (AMD EPYC)."]}}